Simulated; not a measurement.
{"formula": "Ag2SnF6", "space_group": "P2_1/c", "property": "refractive index and optical absorption", "method": {"name": "r²SCAN by independent particles, moved to HSE06's gap, without excitons, local fields, phonons or spin–orbit coupling", "program": "dft", "known_error": "In our tests on 54 crystals with direct gaps over 1.2 eV, it missed the refractive index measured below the gap by 3% on average, while Abbe numbers were about a quarter too high, and absorption near the edge was often only half the measured."}, "notes": ["The onsets share the error of HSE06's gap. In our tests on 80 compounds of Cu or Ag, HSE06 missed the measured gap by 0.35 eV on average, and was usually too narrow.", "The remaining notes are on the crystal's structure and ground state.", "r²SCAN puts Cu's and Ag's filled d levels too high, so such a compound's gap is typically 1 to 2 eV too narrow, and can close."], "caution": "Some of these results are doubtful; see the notes after them.", "values": {"refractive_index_at_long_wavelengths": 1.52, "electronic_permittivity": 2.31, "refractive_index_at_589_nm": 1.53, "birefringence_at_long_wavelengths": 0.004, "birefringence_at_589_nm": 0.004, "abbe_number": 51, "onset_of_direct_absorption_at_1_per_μm_eV": 4.32, "onset_above_band_gap_eV": 0.77, "onset_of_direct_absorption_at_10_per_μm_eV": 7.23, "direct_absorption_at_589_nm_per_μm": 0, "efficiency_of_an_ideal_solar_cell_0.5_μm_thick_by_direct_absorption_percent": 0.0}, "structure": {"cell": {"a": 5.935, "b": 5.987, "c": 9.615, "beta": 119.24}, "sites": [["Ag", "4e", 0.3228, 0.0716, 0.7737], ["Sn", "2a", 0, 0, 0], ["F", "4e", 0.0396, 0.0976, 0.2067], ["F", "4e", 0.2439, 0.7498, 0.6053], ["F", "4e", 0.3043, 0.1837, 0.0414]], "relaxed_in": "r²SCAN", "starting_structure": "a calculated one from the Alexandria database"}, "ground_state": {"method": "r²SCAN", "program": "dft", "energy_above_hull_meV_per_atom": 23, "magnetic_order": "none"}, "notes_on_the_results": {"notes": ["Every transition is moved up by 1.52 eV, which makes the least direct gap 3.62 eV, as in HSE06. The band gap in HSE06 is 3.54 eV, and without phonons nothing is absorbed between the two.", "The transition across r²SCAN's least direct gap, at Γ, is forbidden or nearly so: its Kane energy 2|p|²/m is under 0.01 eV. No transition at that point up to 3.0 eV higher has a mean Kane energy of 1 eV.", "Direct absorption that is under 1 per μm, but can still matter in a thick piece, begins at the least direct gap of 3.62 eV.", "Some polarisation reaches 1 per μm at 4.18 eV, and at 4.42 eV all of them do, a spread of 0.24 eV. The first polarisation lies along b and the last along c, 90° apart.", "Up to 11 eV, the mean ε₂, smoothed by 0.1 eV, has a peak of 0.34 at 6.0 eV.", "Spin–orbit coupling, which is left out, narrows the least direct gap by 0.08 eV, and may move the onsets by as much.", "The remaining notes are on the crystal's structure and ground state.", "The crystal lies 23 meV per atom above another structure of this formula, one from our own calculations in space group C2/m."]}, "run_times": {"this_property": ["HSE06 single point with band energies (18 atoms, 36 k-points, bands at 6 k-points): 26 s on 16 vCPUs (AMD EPYC).", "r²SCAN single point with independent-particle optics (18 atoms, 60 k-points, 155 bands, k·p interpolation between the k-points): 82 s on 4 vCPUs (AMD EPYC).", "r²SCAN single point with independent-particle optics (18 atoms, 60 k-points, 1 k-point for the optics, 28 empty bands): 30 s on 4 vCPUs (AMD EPYC).", "Together these used 14 vCPU-minutes."]}}